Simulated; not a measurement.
{"formula": "Ho3Rh9Sn3Si2", "space_group": "P-62m", "property": "electron–phonon coupling and superconductivity", "method": {"name": "Harmonic phonons and their coupling to the electrons by linear response in r²SCAN, without spin–orbit coupling, and then the isotropic Eliashberg equations, with an assumed μ* of 0.13, the conventional value (arXiv:cond-mat/9604124), which we take at the phonons' root mean square energy", "program": "our DFT code", "known_error": "In our tests on 39 superconductors it gave 0.3 to 5.5 times the measured transition temperature, and typically 1.3 times, on 20 its λ was typically 1.5 times the value inferred from experiment, and a few metals that hardly superconduct, or don't, got transitions of up to 12 K, but no crystal in those tests has 4f moments."}, "notes": ["The mesh of phonons stands for a supercell 14 Å wide. The electrons' smearing of 0.4 eV, with which the phonons were calculated, can hide a weak charge-density wave. For the sums over the Fermi surface, the phonons and their coupling were interpolated onto a much denser mesh.", "The 4f moments of Ho, which would break the pairs and could remove any transition, are left out.", "A transition temperature of zero means that none was found down to 0.1 K.", "The remaining notes are on the crystal's structure and ground state.", "Ho is calculated as trivalent, with its 4f electrons held in the core, so their moment and levels are left out. Its PAW file is pslibrary's, regenerated with an added f projector that was set by agreement with VASP.", "The ground state's values with spin–orbit coupling are our DFT code's without it, plus the changes that VASP finds in r²SCAN, since our DFT code can't add it with our PAW files that hold 4f electrons in the core."], "values": {"electron_phonon_coupling_lambda": 0.2, "lambda_by_the_element_that_moves": {"Ho": 0.04, "Rh": 0.1, "Sn": 0.04, "Si": 0.01}, "three_lowest_branches_share_of_lambda_percent": 39, "most_strongly_coupled_share_of_the_zone_that_gives_half_of_lambda_percent": 24, "superconducting_temperature_without_4f_moments_K": 0.0, "superconducting_temperature_at_other_mu_star_without_4f_moments_K": {"0.10": 0, "0.16": 0}, "superconducting_temperature_anisotropic_without_4f_moments_K": 0.0, "sommerfeld_coefficient_with_phonon_enhancement_mJ_per_K2_per_mol_of_formula_units": 8.5, "states_of_both_spins_at_fermi_level_per_eV_per_atom": 0.18, "plasma_energy_eV": 2.4, "root_mean_square_fermi_speed_1e6_m_per_s": 0.45, "coupling_weighted_logarithmic_mean_phonon_energy_meV": 11, "coupling_weighted_root_mean_square_phonon_energy_meV": 16, "lambda_times_mean_square_phonon_energy_meV2": 51, "phonon_energy_below_which_half_of_lambda_lies_meV": 9.9, "highest_phonon_energy_meV": 55}, "structure": {"cell": {"a": 9.721, "c": 3.476}, "sites": [["Ho", "3f", 0.3991, 0, 0], ["Rh", "3g", 0.1651, 0, 0.5], ["Rh", "6k", 0.1843, 0.7015, 0.5], ["Sn", "3f", 0.7598, 0, 0], ["Si", "2c", "1/3", "2/3", 0]], "relaxed_in": "r²SCAN", "starting_structure": "a calculated one from the Materials Project"}, "ground_state": {"method": "r²SCAN", "program": "our DFT code", "energy_above_hull_meV_per_atom": 0, "magnetic_order_without_4f_moments": "none"}, "notes_on_the_results": {"notes": ["With an eighth of the points on the mesh for the Fermi surface, λ comes out 13% higher. That is usually mostly the coarser mesh's own error, and no error bar. The full mesh's density of states is within 3% of the converged one. The phonons' own mesh wasn't refined."]}, "run_times": {"this_property": ["Our DFT code, r²SCAN single point, 2 runs (17 atoms): 24 s (63 k-points) and 69 s (350 k-points) on 4 vCPUs (Intel Xeon).", "Our DFT code, r²SCAN relaxation (17 atoms, 176 k-points, 2 steps): 26 s on 16 vCPUs (Intel Xeon).", "Our DFT code, r²SCAN DFPT electron–phonon coupling with its ground state, Boltzmann resistivity and Eliashberg equations (17 atoms, 128 k-points, 16-point q-mesh, 3,456-point fine k- and q-mesh): 56 min on 60 vCPUs (Intel Xeon).", "Together these used 56 vCPU-hours."]}}